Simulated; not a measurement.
{"formula": "Ca2CeS4", "space_group": "Pbam", "property": "Bader charges", "method": {"name": "r²SCAN, with Bader's analysis of the density", "program": "our DFT code", "known_error": "In our tests on over 100 crystals, our DFT code's and VASP's mean charges of an element differed by 0.01 e in the median, and by about 0.3 e at most, in perchlorates, where our DFT code's match a calculation with all the electrons."}, "notes": ["Sites are numbered by element in the order of the structure's list, and are given only where an element's atoms differ by 0.05 e or more.", "A Bader charge is not an oxidation state: in a salt it's usually smaller, and in an alloy it also counts how the atoms share the space.", "Our own script averages the atoms' charges, and gives any maximum of the density on a bond between two like atoms of a non-metal or metalloid to those atoms.", "The remaining notes are on the crystal's structure and ground state.", "r²SCAN leaves the 4f electron of trivalent Ce at the Fermi level, which can make an insulator a metal. A partly filled 4f shell has several states in r²SCAN, and a calculation can end in one that is up to 0.1 eV per atom above the lowest.", "The gap in r²SCAN is typically 20 to 30% too narrow, by our tests."], "caution": "The crystal's structure or ground state is in some doubt; see the notes after the results.", "values": {"mean_charges_e": {"Ca": 1.54, "Ce": 1.98, "S": -1.27}, "charges_of_unlike_sites_e": {"S1": -1.22, "S2": -1.32}, "mean_basin_volumes_Å3": {"Ca": 13.9, "Ce": 18.2, "S": 31.5}}, "structure": {"cell": {"a": 7.05, "b": 11.879, "c": 4.114}, "sites": [["Ca", "4g", 0.0847, 0.3159, 0], ["Ce", "2b", 0, 0, 0.5], ["S", "4g", 0.2476, 0.043, 0], ["S", "4h", 0.1371, 0.7892, 0.5]], "relaxed_in": "r²SCAN", "starting_structure": "a calculated one from the Alexandria database"}, "ground_state": {"method": "r²SCAN", "program": "our DFT code", "energy_above_hull_meV_per_atom": 66, "magnetic_order": "none"}, "notes_on_the_results": {"notes": ["The remaining notes are on the crystal's structure and ground state.", "Its Ce comes out tetravalent, with no moment, which is doubtful in a compound without N, O, F or Cl: in our tests Ce was trivalent in all 30 such compounds that had a gap and a measured structure, though most of their formulas ask for that. So the real crystal, if it exists, may have moments on Ce, and then a narrower gap or none, whatever the method's usual error."]}, "run_times": {"this_property": ["Our DFT code, r²SCAN single point with Bader charges (14 atoms, 112 k-points): 58 s on 4 vCPUs (Intel Xeon)."]}}